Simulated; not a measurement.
{"formula": "NaInSe2", "space_group": "R-3m", "property": "relaxed structure and ground state", "method": {"name": "vdW-DF2", "program": "VASP 6.6.1", "in_general": "The crystal is relaxed with density functional theory in VASP, a plane-wave PAW code, using vdW-DF2, a nonlocal van der Waals functional, with spin. DFT starts from a learned potential's guess (PET-MAD or PET-OMat) where that lies near the starting structure, and from the starting structure too where the guess goes far. A few collinear magnetic orders are tried wherever a moment survives, and the relaxation keeps the starting symmetry unless such an order lowers it. All this is at 0 K, for perfectly ordered crystals, without zero-point energy, spin–orbit coupling or a Hubbard U. VASP gives the energies, forces and stresses, and our own optimiser moves the atoms and the cell, with the stress corrected for the finite cutoff."}, "values": {"volume_Å3_per_atom": 26.66, "density_g_per_cm3": 4.6, "formation_energy_eV_per_atom": -0.813, "band_gap_eV": 0.49, "least_direct_gap_eV": 0.64, "magnetic_order": "none"}, "structure": {"cell": {"a": 4.163, "c": 21.322}, "sites": [["Na", "3a", 0, 0, 0], ["In", "3b", 0, 0, 0.5], ["Se", "6c", 0, 0, 0.2424]], "relaxed_in": "vdW-DF2", "starting_structure": "a measured one from the Crystallography Open Database", "before_relaxation": {"space_group": "R-3m", "cell": {"a": 3.972, "c": 20.89}, "sites": [["Na", "3a", 0, 0, 0], ["In", "3b", 0, 0, 0.5], ["Se", "6c", 0, 0, 0.24]]}}, "measured": ["Measured at an unlisted temperature: a = 3.972 Å and c = 20.890 Å (Hoppe et al., Zeitschrift für anorganische und allgemeine Chemie 309, 49, 1961; COD 1537426). The relaxed volume is 12.1% larger. In the measured cell, the relaxed fractional coordinates put every atom within 0.05 Å of its measured place."], "notes_on_the_results": {"notes": ["Relaxed NaInSe₂: space group R-3m, 4 atoms in the primitive cell, 26.66 Å³ per atom, 4.60 g/cm³", "Neighbours: Na has 6 Se at 3.09 Å [NaSe₆ octahedron, angles 85 to 95°]. In has 6 Se at 2.90 Å [InSe₆ octahedron]. Se has 3 In at 2.90 Å and 3 Na at 3.09 Å.", "Formation energy: −0.813 eV per atom, from bcc Na (space group Im-3m), tetragonal In (space group I4/mmm) and trigonal Se (space group P3_121).", "Magnetism: no moments survive from a start with parallel spins.", "Band gap (vdW-DF2): 0.49 eV, indirect, from a point near k = (0, 0.13, 1.11) to Γ. The least direct gap is 0.64 eV, at Γ. Here k is in the reciprocal axes of the conventional cell."]}, "run_times": {"this_calculation": ["VASP, vdW-DF2 single point, 2 runs (4 atoms): 17 s (49 k-points, spin-polarised, light settings) and 19 s (196 k-points) on 16 vCPUs.", "The learned potential PET-OMat, finite-difference Hessian to precondition DFT's relaxation (4 atoms): 7 s on 4 vCPUs (AMD EPYC).", "VASP, vdW-DF2 relaxation (4 atoms, 108 k-points, 4 steps): 54 s on 16 vCPUs (Intel Xeon).", "VASP, vdW-DF2 single point with band energies (4 atoms, 196 k-points, bands at 166 k-points): 48 s on 16 vCPUs (AMD EPYC).", "Together these used 37 vCPU-minutes."]}}